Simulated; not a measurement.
{"formula": "SnP2S6", "space_group": "R3", "property": "the gap in a hybrid whose share of exact exchange follows the crystal's screening", "method": {"name": "a dielectric-dependent hybrid, starting from the crystal as relaxed in r²SCAN+rVV10", "program": "dft", "run_in": "DD-r²SCANH with spin–orbit coupling", "in_general": "DD-r²SCANH is r²SCAN with a share 1/ε∞ of exact exchange at every range. Elements beyond Ni bring spin–orbit coupling, except beside some lanthanides. Zero-point motion, narrowing wide gaps by up to 1 eV, is omitted. Allowing for both, over 39 solids (Riemelmoser et al., 2026, Nat. Commun. 17, 8323) its mean error was 0.1 eV for gaps under 4.5 eV and 0.4 above. HSE06 rivals it only below 2 eV. The DFT code gives the permittivity and the levels, and our own scripts find the band edges among them.", "caveats": ["This hybrid has no fitted number, but its authors chose r²SCAN as its base by agreement with measured band gaps, and this crystal may have been among those compared."]}, "structure": {"cell": {"a": 6.017, "c": 19.484}, "sites": [["Sn", "3a", 0, 0, 0], ["P", "3a", 0, 0, 0.2757], ["P", "3a", 0, 0, 0.3896], ["S", "9b", 0.0122, 0.3393, 0.0845], ["S", "9b", 0.0132, 0.676, 0.9148]], "relaxed_in": "r²SCAN+rVV10", "starting_structure": "a calculated one from the Materials Project"}, "values": {"band_gap_by_DD-r²SCANH_in_eV": 2.51, "excess_of_the_least_direct_gap_over_the_band_gap_by_DD-r²SCANH_in_eV": 0.19, "electronic_permittivity_by_r²SCAN": 6.22}, "notes_on_the_results": {"notes": ["The DFT code calculated the crystal as relaxed in r²SCAN+rVV10, with no atom moved, in the dielectric-dependent hybrid DD-r²SCANH, which here is r²SCAN with 16.1% exact exchange at every range.", "That share is the inverse of the electronic permittivity, which by perturbation theory in r²SCAN is 6.22, the mean of the principal values 4.69, 6.98 and 6.98.", "Band gap in DD-r²SCANH, with spin–orbit coupling: 2.51 eV, indirect, from a point near k = (0.33, 0.33, 0.5) to Γ. The least direct gap is 2.70 eV, at a point near k = (0.66, −0.35, 0.21). Without the coupling the band gap is the same. Here k is in the reciprocal axes of the conventional cell."]}, "run_times": {"this_calculation": ["r²SCAN DFPT permittivity and Born charges with their ground state (9 atoms, 81 k-points, further k-points of its own for the field's response): 18 s on 4 vCPUs (AMD EPYC 9R45).", "r²SCAN-based global hybrid single point with band energies (9 atoms, 4×4×4 k-mesh, bands at 4 k-points): 35 s on 16 vCPUs (AMD EPYC).", "r²SCAN+SOC single point with band energies (9 atoms, 32 k-points, with a search for the band edges over many further k-points): 3 s on one H100 GPU.", "r²SCAN-based global hybrid+SOC single point with band energies (9 atoms, 4×4×4 k-mesh, bands at 3 k-points): 2.6 min on 16 vCPUs (AMD EPYC).", "Together these used 53 vCPU-minutes and 3 s of an H100."]}}